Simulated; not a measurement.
{"formula": "C11H13CuN5O4", "space_group": "P-1", "property": "orbital make-up of the electronic states", "method": {"name": "r²SCAN+rVV10, with Löwdin's projections of the states", "program": "our DFT code", "known_error": "In our tests on 61 crystals, our DFT code and VASP agreed within 0.05 eV on a centre and 1 point on a share nine times in ten, but another choice of orbitals often changes a share by 10 to 60% of itself, and typically moves a centre by 0.1 eV, or by 0.3 for an early metal's d and 0.7 for a metal's p."}, "notes": ["Our DFT code projects the states on free atoms' orbitals, made orthogonal by Löwdin's method, and our own script averages over energy, so counts and shares are approximate.", "A shell's centre is the mean energy of the middle 80% of its filled states, over all its element's atoms, and its marks are the means around their 10% and 90% points. Its count includes its share of the bonds, so a formally empty shell has one too.", "What a shell has below the lowest energy that is counted, as in the 2s bands of N, O and F, is left out, so its count can be short.", "Energies are from the valence-band top, and states are counted down to −12 eV. A shell may have gaps between its marks, so its centre is a mean and needn't be a level. Weight in a distant band can pull a mark far out, and the centre too.", "The shares of the highest filled and the lowest empty state are means over any states that are degenerate with them. Those within 0.3 eV can differ, since a flatter band nearby can outweigh that state.", "The rest of the states lies in shells that aren't named, such as most elements' outer s, or in no orbital, as between the atoms. Most metals' empty p shells aren't projected on, so their neighbours' counts and shares take in part of that weight.", "The remaining notes are on the crystal's structure and ground state.", "r²SCAN binds monovalent Cu in oxides too weakly against divalent Cu and the metal, by about 0.1 eV for each Cu atom in our test against measurement. So it makes Cu₂O unstable against CuO and Cu, though the real one is stable.", "Without a U, the gap in r²SCAN+rVV10 of a compound with moments on an open d shell can be several times too narrow.", "r²SCAN+rVV10 can choose the wrong magnetic order, or give one to a crystal that really has none."], "structure": {"cell": {"a": 7.845, "b": 8.466, "c": 10.969, "alpha": 69.05, "beta": 76.42, "gamma": 66.3}, "sites": [["Cu", "2i", 0.0003, 0.361, 0.1015], ["C", "2i", 0.0883, 0.9777, 0.7388], ["C", "2i", 0.1083, 0.8256, 0.4032], ["C", "2i", 0.13, 0.2797, 0.6309], ["C", "2i", 0.1423, 0.9879, 0.3523], ["C", "2i", 0.2137, 0.5722, 0.0981], ["C", "2i", 0.2884, 0.9954, 0.4025], ["C", "2i", 0.2931, 0.3085, 0.8934], ["C", "2i", 0.3313, 0.6998, 0.5337], ["C", "2i", 0.3507, 0.5984, 0.1584], ["C", "2i", 0.3671, 0.7844, 0.1004], ["C", "2i", 0.4832, 0.1999, 0.8409], ["O", "2i", 0.1584, 0.441, 0.1641], ["O", "2i", 0.1657, 0.6772, 0.9875], ["O", "2i", 0.224, 0.4722, 0.8278], ["O", "2i", 0.2229, 0.2302, 0.0027], ["N", "2i", 0.0172, 0.1099, 0.2624], ["N", "2i", 0.04, 0.1492, 0.6562], ["N", "2i", 0.1997, 0.6761, 0.4922], ["N", "2i", 0.3435, 0.1375, 0.363], ["N", "2i", 0.3789, 0.8468, 0.4957], ["H", "2i", 0.1306, 0.3557, 0.5274], ["H", "2i", 0.0569, 0.3739, 0.6886], ["H", "2i", 0.2014, 0.9222, 0.7992], ["H", "2i", 0.2331, 0.8883, 0.1165], ["H", "2i", 0.2742, 0.2075, 0.6538], ["H", "2i", 0.2743, 0.2525, 0.2959], ["H", "2i", 0.3111, 0.5679, 0.2646], ["H", "2i", 0.4093, 0.5863, 0.609], ["H", "2i", 0.401, 0.814, -0.0061], ["H", "2i", 0.4401, 0.1383, 0.4114], ["H", "2i", 0.4862, 0.4926, 0.1453], ["H", "2i", 0.497, 0.0583, 0.8694], ["H", "2i", 0.5005, 0.2524, 0.734]], "relaxed_in": "r²SCAN+rVV10", "starting_structure": "a measured one from the Crystallography Open Database"}, "values": {"filled_shells": {"Cu 3d": {"electrons_per_atom": 9.2, "centre_eV": -2.12, "lower_mark_eV": -4.5, "upper_mark_eV": -0.5}, "C 2p": {"electrons_per_atom": 2.5, "centre_eV": -5.7, "lower_mark_eV": -9.5, "upper_mark_eV": -2.2}, "O 2p": {"electrons_per_atom": 4.7, "centre_eV": -4.29, "lower_mark_eV": -8.2, "upper_mark_eV": -1.4}, "N 2p": {"electrons_per_atom": 3.6, "centre_eV": -4.64, "lower_mark_eV": -9.8, "upper_mark_eV": -0.9}, "H 1s": {"electrons_per_atom": 0.6, "centre_eV": -5.88, "lower_mark_eV": -9.8, "upper_mark_eV": -3.0}}, "shares_within_0.3_eV_of_the_valence_band_top_percent": {"Cu 3d": 32, "N 2p": 32, "C 2p": 25, "O 2p": 6, "H 1s": 1, "the rest": 4}, "shares_within_0.3_eV_of_the_conduction_band_bottom_percent": {"Cu 3d": 62, "O 2p": 29, "C 2p": 4, "H 1s": 1, "the rest": 5}, "shares_of_the_highest_filled_state_percent": {"Cu 3d": 63, "N 2p": 16, "O 2p": 9, "C 2p": 4, "H 1s": 1, "the rest": 7}, "shares_of_the_lowest_empty_state_percent": {"Cu 3d": 62, "O 2p": 28, "C 2p": 4, "H 1s": 1, "the rest": 5}}, "ground_state": {"method": "r²SCAN+rVV10", "program": "our DFT code", "energy_above_hull_meV_per_atom": 170, "magnetic_order": "antiferromagnetic"}, "run_times": {"this_property": ["Our DFT code, r²SCAN+rVV10 single point with density of states (68 atoms, 48 k-points, 384-point k-mesh for the density of states, spin-polarised): 13 min on 16 vCPUs (AMD EPYC)."]}}